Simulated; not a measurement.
{"material": "Pm-3m PrMg(100) on Cmcm VB(001)", "family": "joints between two conductors", "design": {"substrate": "VB", "film": "PrMg", "fit": 1}, "method": "One abrupt interface between two stoichiometric slabs in vacuum, at 0 K, with the film strained to the substrate. Indices are on the axes of each space group's standard setting. Each crystal was relaxed beforehand in r²SCAN+rVV10 in VASP. The learned potential PET-MAD ranked its faces and endings, and with D3 chose the arrangement, and but for magnetic metals and some other magnets set the film's thinning and inner displacements and each slab's far face, which DFT holds as they are. r²SCAN+rVV10 in our DFT code (PAW, 480 eV, dipole correction) relaxed up to 6 Å on each side of the interface, and the same atoms of each slab alone, for up to three pairs of endings. The values are those of the pair with the highest work of separation less the cost of its two cuts, which is the potential's less what the bare slabs gain in DFT.", "check_against_measurements": {"summary": "The works were compared with published values for 30 pairs. The 6 pairs of solid elements, whose values rest on estimated surface energies, were 0.27 J/m² off (root mean square), but the 24 of a metal on a carbide, nitride or boride, mostly measured as liquid drops and then raised by 28% (the median by which the solid metals' calculated surface energies exceed their liquids' measured surface tensions), were 1.3 J/m² too high on average, and their differences hardly beat predicting none (1.15 against 1.26 J/m²). The work functions of 41 faces, nearly all of elements, were 0.31 eV off, and 0.11 eV too low on average. Works between other compounds, and the distance, are unchecked. About a fifth of the library was added after this comparison: most of its magnets, ordered alloys and semimetals, every crystal of over 24 atoms, and those with Pr, Nd or a noble gas.", "properties": {"work of separation": {"bar": "missed, with an error in a change of 1.18 J/m², against a bar of 0.45 and 1.44 for predicting no change", "least_change_taken_as_resolved": "1.45 J/m²"}, "contact potential": {"bar": "missed, with an error in a change of 0.41 eV, against a bar of 0.30 and 0.82 for predicting no change", "least_change_taken_as_resolved": "0.45 eV"}}}, "warnings": ["The 4f electrons of Pr are held in the core, as for a trivalent atom, by pslibrary's PAW files with an added f projector that was set by agreement with VASP.", "Nothing tests how far the two crystals would react in time, or whether this interface could be grown. Other faces, endings or oxygen contents can give very different values."], "substrate": {"formula": "VB", "space_group": "Cmcm", "lattice_lengths_A": [3.031, 7.999, 2.955], "face": "(001)", "cells_in_the_ending": 1, "outer_planes_before_relaxing": "VB, VB at 1.5 Å, VB at 3.0 Å", "on_the_relaxed_bare_face": "each element's outermost atom lies at a depth of 0.0 Å for B and 0.0 Å for V", "bare_work_function_eV": 4.07}, "film": {"formula": "PrMg", "space_group": "Pm-3m", "lattice_lengths_A": [3.909, 3.909, 3.909], "face": "(100)", "cells_in_the_ending": 1, "outer_planes_before_relaxing": "Pr, Mg at 2.0 Å", "on_the_relaxed_bare_face": "each element's outermost atom lies at a depth of 0.0 Å for Pr and 1.9 Å for Mg", "note": "The lattice lengths are the unstrained crystal's, and the bare levels the strained film's.", "bare_work_function_eV": 2.59}, "fit": "4 cells of PrMg(100) on 5 of VB(001), with [001] along [010], in 60.6 Å² and 104 atoms; the film is strained by +2.3% and −3.1% in the plane and +0.6% along its normal", "values": {"work_of_separation_J_per_m2": 2.98, "shortest_distance_across_A": 2.51, "contact_potential_eV": -1.48}, "standard_errors": {"work_of_separation_J_per_m2": 0.16, "contact_potential_eV": 0.46, "shortest_distance_across_A": 0.12}, "definitions": {"work_of_separation_J_per_m2": "The energy to part the interface into two relaxed slabs, with the film still strained.", "shortest_distance_across_A": "The shortest distance between an atom of the substrate and one of the film.", "contact_potential_eV": "The film's work function less the substrate's, on the bare faces that join.", "standard_errors": "Rough allowances for tied endings, a field in a slab, charge in r²SCAN's bands or a semimetal's gap on the k-mesh. They aren't statistical, and leave out the method's own error."}, "search": ["the learned potential PET-MAD, with D3's dispersion, relaxed 32 placings of 2 pairs of endings, and has a work of separation of 3.25 J/m² for this one", "VB ends, before relaxing and in one cell of its face, in VB, VB at 1.5 Å, VB at 3.0 Å", "PrMg ends, before relaxing and in one cell of its face, in Pr, Mg at 2.0 Å", "the potential has no spin, and was given La in place of Pr"], "other_endings": ["in the same DFT with PrMg ending in Mg, Pr at 2.0 Å, which ranks 0.33 J/m² behind: contact potential −0.57 eV and work of separation 2.65 J/m², with a bare work function of 3.50 eV for PrMg and Mg–B nearest across (its joined cell's furthest atom, of Pr, moved 1.43 Å; less sure, for a rearranged joined cell and a slab that may have changed form)", "another pair of endings ties with the first, in this ranking or in the potential's alone, so its values could have come first"], "bonding": "shortest distance across 2.51 Å (Pr–B, the film's atom first); contacts within 1.17 times their covalent radii and 0.7 Å of both atoms' shortest: Pr–B 13.2 per nm² at 2.51–3.13 Å, Pr–V 13.2 per nm² at 3.11–3.25 Å", "structure": {"cell_A": [[0.0, 7.999, 0.0], [-7.577, 4.0, 0.0], [0.0, 0.0, 35.84]], "symbols": "V B V B V B V B V B V B V B V B V B V B V B V B V B V B V B V B V B V B V B V B V B V B V B V B V B V B V B V B V B V B V B V B V B V B V B V B V B V B V B V B Mg Pr Mg Pr Mg Pr Mg Pr Mg Pr Mg Pr Mg Pr Mg Pr Mg Pr Mg Pr Mg Pr Mg Pr", "substrate_atoms": 80, "positions_from_the_learned_potential_A": [[-4.55, 2.87, 6.54], [-4.54, 8.42, 6.55], [-3.03, 9.18, 7.94], [-3.03, 3.47, 7.98], [-4.55, 2.82, 9.46], [-4.55, 8.49, 9.45], [-3.03, 9.18, 10.93], [-3.03, 3.49, 10.93], [-4.55, 2.82, 12.41], [-4.55, 8.5, 12.4], [-3.03, 9.17, 13.88], [-3.03, 3.51, 13.87], [-4.54, 2.82, 15.38], [-4.56, 8.51, 15.35], [-3.02, 9.18, 16.75], [-3.01, 3.55, 16.7], [-3.03, 6.87, 6.54], [-3.03, 4.43, 6.55], [-1.51, 5.18, 7.94], [-1.51, 7.46, 7.98], [-3.03, 6.81, 9.46], [-3.03, 4.49, 9.45], [-1.52, 5.18, 10.93], [-1.52, 7.49, 10.93], [-3.03, 6.82, 12.41], [-3.03, 4.5, 12.4], [-1.52, 5.19, 13.87], [-1.52, 7.49, 13.88], [-3.04, 6.82, 15.42], [-3.02, 4.54, 15.33], [-1.52, 5.12, 16.86], [-1.52, 7.53, 16.83], [-1.52, 2.87, 6.54], [-1.51, 8.42, 6.55], [-7.58, 5.18, 7.94], [-7.58, 7.46, 7.98], [-1.52, 2.82, 9.46], [-1.51, 8.49, 9.45], [-7.58, 5.18, 10.93], [-7.58, 7.49, 10.93], [-1.52, 2.82, 12.4], [-1.52, 8.5, 12.4], [-0.0, 1.17, 13.88], [-7.58, 7.5, 13.87], [-1.52, 2.82, 15.35], [-1.52, 8.5, 15.35], [-0.01, 1.18, 16.75], [-0.02, 3.55, 16.7], [-7.58, 10.87, 6.54], [-7.58, 8.42, 6.55], [-6.06, 9.18, 7.94], [-6.06, 3.47, 7.98], [-7.58, 10.81, 9.46], [-7.58, 8.49, 9.45], [-6.06, 9.18, 10.93], [-6.06, 3.49, 10.93], [-7.58, 10.82, 12.41], [-7.58, 8.5, 12.4], [-6.06, 9.18, 13.87], [-6.06, 3.5, 13.88], [-7.57, 10.82, 15.42], [-0.01, 4.54, 15.33], [-6.05, 9.17, 16.8], [-6.01, 3.53, 16.82], [-6.06, 6.87, 6.54], [-6.06, 4.43, 6.55], [-4.55, 5.18, 7.94], [-4.55, 7.46, 7.98], [-6.06, 6.81, 9.46], [-6.06, 4.49, 9.45], [-4.55, 5.18, 10.93], [-4.55, 7.49, 10.93], [-6.06, 6.82, 12.4], [-6.06, 4.5, 12.4], [-4.55, 5.18, 13.87], [-4.55, 7.5, 13.88], [-6.07, 6.82, 15.38], [-6.05, 4.51, 15.35], [-4.56, 5.17, 16.8], [-4.6, 7.53, 16.82], [-1.51, 5.03, 29.3], [-7.2, 7.03, 27.25], [-1.51, 5.03, 25.21], [-7.2, 7.03, 23.24], [-1.51, 4.78, 20.98], [-6.77, 7.05, 19.02], [-1.51, 1.03, 29.3], [-7.2, 11.03, 27.25], [-1.51, 1.03, 25.21], [-7.31, 11.03, 23.15], [-1.51, 1.29, 21.06], [-7.4, 11.04, 19.03], [-5.3, 9.03, 29.3], [-3.41, 7.03, 27.25], [-5.3, 9.03, 25.21], [-3.3, 7.03, 23.15], [-5.31, 9.03, 21.27], [-3.21, 7.04, 19.03], [-5.3, 5.03, 29.3], [-3.41, 3.03, 27.25], [-5.3, 5.03, 25.21], [-3.41, 3.04, 23.24], [-5.3, 5.03, 21.27], [-3.83, 3.04, 19.02]], "relaxed_positions_A": [[-4.55, 2.87, 6.54], [-4.54, 8.42, 6.55], [-3.03, 9.18, 7.94], [-3.03, 3.47, 7.98], [-4.55, 2.82, 9.46], [-4.55, 8.49, 9.45], [-3.03, 9.18, 10.93], [-3.03, 3.49, 10.93], [-4.55, 2.81, 12.41], [-4.55, 8.49, 12.41], [-3.03, 9.17, 13.89], [-3.03, 3.49, 13.88], [-4.54, 2.8, 15.39], [-4.55, 8.49, 15.37], [-3.0, 9.17, 16.75], [-3.03, 3.55, 16.73], [-3.03, 6.87, 6.54], [-3.03, 4.43, 6.55], [-1.51, 5.18, 7.94], [-1.51, 7.46, 7.98], [-3.03, 6.81, 9.46], [-3.03, 4.49, 9.45], [-1.52, 5.18, 10.93], [-1.52, 7.49, 10.93], [-3.04, 6.81, 12.41], [-3.03, 4.5, 12.4], [-1.51, 5.17, 13.88], [-1.52, 7.48, 13.89], [-3.05, 6.81, 15.42], [-3.03, 4.53, 15.34], [-1.51, 5.13, 16.83], [-1.52, 7.48, 16.85], [-1.52, 2.87, 6.54], [-1.51, 8.42, 6.55], [-7.58, 5.18, 7.94], [-7.58, 7.46, 7.98], [-1.52, 2.82, 9.46], [-1.51, 8.49, 9.45], [-7.58, 5.18, 10.93], [-7.58, 7.49, 10.93], [-1.52, 2.81, 12.41], [-1.52, 8.49, 12.41], [0.0, 1.16, 13.88], [-7.58, 7.49, 13.88], [-1.52, 2.81, 15.38], [-1.51, 8.48, 15.37], [-0.03, 1.17, 16.75], [-0.01, 3.55, 16.73], [-7.58, 10.87, 6.54], [-7.58, 8.42, 6.55], [-6.06, 9.18, 7.94], [-6.06, 3.47, 7.98], [-7.58, 10.81, 9.46], [-7.58, 8.49, 9.45], [-6.06, 9.18, 10.93], [-6.06, 3.49, 10.93], [-7.58, 10.81, 12.42], [-7.58, 8.49, 12.4], [-6.06, 9.17, 13.88], [-6.06, 3.49, 13.89], [-7.57, 10.8, 15.42], [0.0, 4.53, 15.34], [-6.04, 9.19, 16.78], [-6.02, 3.52, 16.84], [-6.06, 6.87, 6.54], [-6.06, 4.43, 6.55], [-4.55, 5.18, 7.94], [-4.55, 7.46, 7.98], [-6.06, 6.81, 9.46], [-6.06, 4.49, 9.45], [-4.55, 5.18, 10.93], [-4.55, 7.49, 10.93], [-6.07, 6.81, 12.41], [-6.06, 4.49, 12.4], [-4.55, 5.17, 13.88], [-4.55, 7.49, 13.89], [-6.08, 6.8, 15.39], [-6.06, 4.5, 15.37], [-4.57, 5.19, 16.78], [-4.59, 7.52, 16.84], [-1.51, 5.04, 29.17], [-7.19, 7.05, 27.12], [-1.51, 5.05, 25.08], [-7.19, 7.05, 23.2], [-1.52, 4.82, 21.07], [-6.74, 7.08, 19.05], [-1.51, 1.04, 29.17], [-7.19, 11.05, 27.12], [-1.51, 1.05, 25.08], [-7.27, 11.04, 23.1], [-1.5, 1.3, 21.07], [-7.4, 11.06, 19.04], [-5.3, 9.04, 29.17], [-3.4, 7.05, 27.12], [-5.3, 9.05, 25.08], [-3.33, 7.06, 23.1], [-5.3, 9.06, 21.28], [-3.19, 7.08, 19.04], [-5.3, 5.04, 29.17], [-3.4, 3.05, 27.12], [-5.3, 5.05, 25.08], [-3.41, 3.04, 23.21], [-5.29, 5.06, 21.28], [-3.86, 3.09, 19.05]], "largest_force_eV_per_A": 0.053}, "run_times": ["structure search with the learned potential PET-MAD and D3 (104 atoms): 164 s on 16 vCPUs (AMD EPYC).", "r²SCAN+rVV10 relaxation of a slab in our DFT code, 2 runs (80 to 104 atoms): 71 to 182 s each on 16 vCPUs (Intel Xeon).", "r²SCAN+rVV10 single point of a slab in our DFT code, 2 runs (80 to 104 atoms): 115 to 209 s each on 16 vCPUs (Intel Xeon).", "r²SCAN+rVV10 relaxation of a slab in our DFT code, 3 runs (24 to 104 atoms): 125 to 1,380 s each on 16 vCPUs (Intel Xeon).", "r²SCAN+rVV10 single point of a slab in our DFT code, 3 runs (24 to 104 atoms): 76 to 1,814 s each on 16 vCPUs (Intel Xeon)."]}